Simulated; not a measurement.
{"formula": "BaMgMo2O8", "space_group": "P-3m1", "property": "infrared spectrum", "method": {"name": "r²SCAN, from the harmonic vibrations at Γ and the Born charges", "program": "dft", "known_error": "In our tests of r²SCAN on 200 measured infrared and Raman lines of 41 crystals, half of the frequencies were within 1.6% and nine in ten within 7%, soft ones worst, but no intensity was compared with a measurement."}, "notes": ["By symmetry, the optical modes are 4A1g + 5Eg, seen in Raman spectra alone; 5A2u + 6Eu, seen in infrared spectra alone; and A1u + A2g, seen in neither.", "Only a few kinds of bond are examined in naming a mode's motion, so it may also stretch others.", "The lines are at their harmonic, transverse frequencies. Stability away from Γ wasn't calculated. Intensities are areas, averaged over directions and for a mole of the formula as it's written. A relative one has the largest as 100, and is null where symmetry forbids the line. Brackets give the direction of the field that is absorbed. Only the main shares of the kinetic energy are given.", "The remaining notes are on the crystal's structure and ground state.", "In a wide-gap oxide of Ti, V, Nb, Ta, Mo or W, the gap in r²SCAN is typically 0 to 15% below the measured edge of absorption, by our tests."], "caution": "Some of these results are doubtful; see the notes after them.", "values": {"infrared_active_lines": 11, "strongest_line_cm-1": 860, "its_intensity_km_per_mol": 4046, "total_intensity_km_per_mol": 7285, "highest_polar_longitudinal_frequency_cm-1": 964, "lines": [{"frequency_cm-1": 28, "symmetry": "Eu (⊥ c)", "relative_intensity": 2, "raman_active": false, "kinetic_energy": "Ba 52%, O 37%"}, {"frequency_cm-1": 60, "symmetry": "A2g", "relative_intensity": null, "raman_active": false, "kinetic_energy": "O 100%", "motion": "turns MoO₄ groups"}, {"frequency_cm-1": 97, "symmetry": "Eg", "relative_intensity": null, "raman_active": true, "kinetic_energy": "O 56%, Mo 44%", "motion": "shifts MoO₄ groups"}, {"frequency_cm-1": 117, "symmetry": "A1u", "relative_intensity": null, "raman_active": false, "kinetic_energy": "O 100%", "motion": "turns MoO₄ groups"}, {"frequency_cm-1": 135, "symmetry": "A2u (∥ c)", "relative_intensity": 2, "raman_active": false, "kinetic_energy": "Ba 70%, Mo 21%"}, {"frequency_cm-1": 136, "symmetry": "Eg", "relative_intensity": null, "raman_active": true, "kinetic_energy": "O 85%, Mo 15%", "motion": "turns MoO₄ groups"}, {"frequency_cm-1": 143, "symmetry": "A1g", "relative_intensity": null, "raman_active": true, "kinetic_energy": "Mo 74%, O 26%", "motion": "shifts MoO₄ groups"}, {"frequency_cm-1": 143, "symmetry": "Eu (⊥ c)", "relative_intensity": 3, "raman_active": false, "kinetic_energy": "O 74%, Ba 19%", "motion": "turns MoO₄ groups"}, {"frequency_cm-1": 283, "symmetry": "Eu (⊥ c)", "relative_intensity": 24, "raman_active": false, "kinetic_energy": "Mg 62%, O 37%"}, {"frequency_cm-1": 313, "symmetry": "A2u (∥ c)", "relative_intensity": 0, "raman_active": false, "kinetic_energy": "O 53%, Mg 27%, Mo 20%", "motion": "bends MoO₄ groups"}, {"frequency_cm-1": 322, "symmetry": "Eu (⊥ c)", "relative_intensity": 7, "raman_active": false, "kinetic_energy": "O 86%", "motion": "bends MoO₄ groups"}, {"frequency_cm-1": 339, "symmetry": "Eg", "relative_intensity": null, "raman_active": true, "kinetic_energy": "O 99%", "motion": "bends MoO₄ groups"}, {"frequency_cm-1": 359, "symmetry": "Eg", "relative_intensity": null, "raman_active": true, "kinetic_energy": "O 80%, Mo 20%", "motion": "bends MoO₄ groups"}, {"frequency_cm-1": 366, "symmetry": "Eu (⊥ c)", "relative_intensity": 0, "raman_active": false, "kinetic_energy": "O 58%, Mo 21%, Mg 21%", "motion": "bends MoO₄ groups"}, {"frequency_cm-1": 381, "symmetry": "A1g", "relative_intensity": null, "raman_active": true, "kinetic_energy": "O 94%", "motion": "bends MoO₄ groups"}, {"frequency_cm-1": 402, "symmetry": "A2u (∥ c)", "relative_intensity": 16, "raman_active": false, "kinetic_energy": "Mg 67%, O 30%", "motion": "stretches Mg–O"}, {"frequency_cm-1": 837, "symmetry": "Eg", "relative_intensity": null, "raman_active": true, "kinetic_energy": "O 80%, Mo 20%", "motion": "stretches Mo–O antisymmetrically"}, {"frequency_cm-1": 860, "symmetry": "Eu (⊥ c)", "relative_intensity": 100, "raman_active": false, "kinetic_energy": "O 81%, Mo 19%", "motion": "stretches Mo–O antisymmetrically"}, {"frequency_cm-1": 869, "symmetry": "A2u (∥ c)", "relative_intensity": 25, "raman_active": false, "kinetic_energy": "O 82%, Mo 18%", "motion": "stretches Mo–O antisymmetrically"}, {"frequency_cm-1": 895, "symmetry": "A1g", "relative_intensity": null, "raman_active": true, "kinetic_energy": "O 81%, Mo 19%", "motion": "stretches Mo–O antisymmetrically"}, {"frequency_cm-1": 959, "symmetry": "A2u (∥ c)", "relative_intensity": 1, "raman_active": false, "kinetic_energy": "O 99%", "motion": "stretches Mo–O symmetrically"}, {"frequency_cm-1": 967, "symmetry": "A1g", "relative_intensity": null, "raman_active": true, "kinetic_energy": "O 99%", "motion": "stretches Mo–O symmetrically"}]}, "structure": {"cell": {"a": 5.715, "c": 7.141}, "sites": [["Ba", "1a", 0, 0, 0], ["Mg", "1b", 0, 0, 0.5], ["Mo", "2d", "1/3", "2/3", 0.247], ["O", "2d", "1/3", "2/3", 0.0018], ["O", "6i", 0.1626, 0.8374, 0.3199]], "relaxed_in": "r²SCAN", "starting_structure": "a calculated one from the Alexandria database"}, "ground_state": {"method": "r²SCAN", "program": "dft", "energy_above_hull_meV_per_atom": 19, "magnetic_order": "none"}, "notes_on_the_results": {"notes": ["The Born charges, as means over directions and each element's atoms, are 2.67 for Ba, 2.97 for Mg, 3.60 for Mo and −1.60 for O. A line's dipole needn't follow from the mean Born charges, since their principal values run from −3.26 to −0.77 for O.", "The polar mode at 28 cm⁻¹ is so soft that a small error in the forces would move it far."]}, "run_times": {"this_property": ["r²SCAN DFPT Γ-point phonons, permittivity and Born charges with their ground state (12 atoms, 4×4×4 k-mesh, further k-points of its own for the field's response): 20 s on 16 vCPUs (AMD EPYC)."]}}